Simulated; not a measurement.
{"formula": "Rb2TbYO4", "space_group": "P-3m1", "property": "point defect", "of": {"defect": "Tb on Rb's site"}, "method": {"name": "r²SCAN supercell at one k-point, searched from several starting structures in PBEsol, corrected for its size, and set against HSE06's band edges, with the 4f electrons of Tb held in the core, as many as Tb³⁺ has", "program": "VASP 6.6.1, with our DFT code for the band edges and the permittivity, and pydefect 0.10.1 for the correction", "known_error": "This sort of defect wasn't checked systematically, but donors' levels deeper than 0.1 eV were 0.4 eV from measured ones on average, and anion vacancies' 0.6 eV; any level at which the 4f shell of Tb gains or loses an electron is missing, and so is any charge that needs one; formation energies were 0.5 eV off for Schottky and Frenkel pairs, nearly all in halides, and a like calculation of neutral oxygen vacancies was 0.8 eV off."}, "notes": ["Charges from +2 to −2 were calculated, in a supercell of 72 atoms whose images lie 10.5 Å apart. There, at one mean-value k-point, away from Γ, VASP relaxed 20 defect structures with PBEsol, and then, with r²SCAN, the best at each charge that the defect held. A relaxation stops, often at its first step in the second functional, once it is predicted to gain under 4 meV more in the first or 8 meV in the second, and that gain is counted. One that runs out of steps may have up to 50 meV left. The size correction (after Kumagai and Oba) uses a static permittivity of 9.9 to 15.9 by axis.", "Aligned by the mean electrostatic potential, HSE06's valence-band top lies 0.73 eV below r²SCAN's, and its conduction-band bottom 0.26 eV above r²SCAN's, whose gap is 4.32 eV with the supercell's settings. The 4f electrons of Tb are held in the core, so any band edge, level or trapping that they would bring is left out. Unless it is said below, a deep level stays put while those edges move, so its depth changes by that edge's shift.", "The competing phases have Tb only as trivalent, so a real phase with another valence could raise the defect's least cost.", "The remaining notes are on the crystal's structure and ground state.", "Tb is calculated as trivalent, with its 4f electrons held in the core, so their moment and levels are left out. Its PAW file is pslibrary's, regenerated with an added f projector that was set by agreement with VASP.", "Tb's filled 4f level can really lie above the anions' bands, and narrow the gap greatly.", "The gap in r²SCAN is usually too narrow, unless a real 4f level lies inside it."], "caution": "Some of these results are doubtful; see the notes after them.", "structure": {"cell": {"a": 3.489, "c": 13.017}, "sites": [["Rb", "2d", "1/3", "2/3", 0.2505], ["Tb", "1a", 0, 0, 0], ["Y", "1b", 0, 0, 0.5], ["O", "2d", "1/3", "2/3", 0.5877], ["O", "2d", "1/3", "2/3", 0.9112]], "relaxed_in": "r²SCAN", "starting_structure": "a calculated one from the Open Quantum Materials Database"}, "values": {"host_band_gap_eV": 5.31, "stable_charges": [2, 1, 0, -1], "transition_levels": [{"charges": "+2/+1", "above_valence_band_eV": 4.32, "below_conduction_band_eV": 0.98}, {"charges": "+1/0", "above_valence_band_eV": 4.68, "below_conduction_band_eV": 0.62}, {"charges": "0/-1", "above_valence_band_eV": 5.07, "below_conduction_band_eV": 0.24}], "formation_energy_with_fermi_level_at_valence_band_top_eV": {"+2": -4.28, "+1": 0.05, "0": 4.73, "-1": 9.8, "-2": 15.51}, "formation_energy_with_fermi_level_in_mid_gap_eV": 1.03, "growth_for_these_energies": {"favours_the_defect": "most", "chemical_potentials_from_elements_at_0_K_eV": {"Tb": -3.28, "Rb": 0.0}, "in_equilibrium_with": ["elemental Rb", "solid RbYO₂ from the Materials Project", "solid Tb₁₁Y₅O₂₄ (structure by analogy)"]}, "opposite_growth": {"chemical_potentials_from_elements_at_0_K_eV": {"Tb": -8.46, "Rb": -1.15}, "in_equilibrium_with": ["solid RbYO₂ from the Materials Project", "solid Rb₂O₂ from the Materials Project"], "adds_to_formation_energy_eV": 4.04}, "unpaired_electrons_outside_4f_shells": {"+2": 0, "+1": 1, "0": 2, "-1": 1}, "capture_of_a_carrier": {"charge_before": 1, "captures": "hole", "zero_phonon_line_eV": 4.32, "relaxation_energy_eV": 1.29, "mean_phonon_energy_meV": 39, "huang_rhys_factor": 33.3, "classical_barrier_to_nonradiative_capture_eV": 1.77, "emission_peak_if_radiative_eV": 3.03, "emission_width_at_300_K_eV": 0.66}}, "ground_state": {"method": "r²SCAN", "program": "our DFT code", "energy_above_hull_meV_per_atom": 0, "magnetic_order_without_4f_moments": "none"}, "notes_on_the_results": {"notes": ["At a charge of +2, it has 6 O at 2.32 to 2.69 Å and 6 Rb at 3.58 Å, where Rb had 6 O at 2.91 Å and 6 Rb at 3.49 Å. At a charge of +1, with one unpaired electron and 57% of the atoms' spin on one Tb, it has 6 O at 2.21 to 2.95 Å and 4 Rb at 3.41 to 3.56 Å, where Rb had 6 O at 2.91 Å and 6 Rb at 3.49 Å (of which 2 Rb are now 3.72 Å away), and lies 0.3 Å off the site. At a charge of 0, with two unpaired electrons and 52% of the atoms' spin on one Tb, it has 4 O at 2.35 to 2.74 Å and 4 Rb at 3.32 to 3.60 Å, where Rb had 6 O at 2.91 Å and 6 Rb at 3.49 Å (of which 2 Rb are now 3.70 to 3.78 Å away and 2 O are now 3.21 to 3.24 Å away), and lies 0.3 Å off the site. At a charge of −1, with one unpaired electron and 39% of the atoms' spin on one Tb, it has 2 O at 2.28 Å and 4 Rb at 3.28 to 3.61 Å, where Rb had 6 O at 2.91 Å and 6 Rb at 3.49 Å (of which 2 Rb are now 3.80 Å away and 4 O are now 3.13 to 3.26 Å away), and lies 0.5 Å off the site.", "At a charge of +1 the defect can capture a hole from the valence-band top, which frees 4.32 eV. The atoms then move, by 5.4 amu^½ Å in mass-weighted distance, and give 1.29 eV to phonons, so the emission peaks at 3.03 eV. Of that relaxation, 0.46 eV is the correction for the cell's size, mostly for the ions' polarisation beyond it. The motion and its forces are only those within the cell. By the forces that set off that motion, the phonons' mean energy is 39 meV, and so the Huang–Rhys factor is 33. That makes the band 0.53 eV wide at half its height in the cold, and 0.66 eV at 300 K. The two states' parabolas cross 1.8 eV up, which is the classical barrier to capture without light. Any error in HSE06's gap passes into these energies. Stiff modes rule the phonons' mean energy, so the Huang–Rhys factor is a lower bound. This isn't the light of a transition within Tb's own d or f shells, which wasn't calculated. The hole is taken from its band's edge, though by this method it first traps itself in this crystal, by 0.50 eV, which would lower the zero-phonon line by as much. In our tests in GaN, this method's emission peaks were 0.15 to 0.9 eV too low.", "O₂ is taken as no richer than at 1000 K and 1 bar, and all else is at 0 K. With the Fermi level less than 2.14 eV above the valence-band top its energy is below zero, so it would form until it had pushed the Fermi level back.", "At a charge of −2, where it isn't stable, the last carriers may be the band's own, which only so small a cell holds near the defect. The level (0/−1) lies inside r²SCAN's own conduction band, and would leave the gap if it moved with that edge to HSE06's. Each charge's spin was chosen at a k-point that splits degenerate levels, and in PBEsol unless another came close there, so a higher one may be the true one. Only the nearest neighbours are listed, so longer bonds may be left out. HSE06 often makes so wide a gap too narrow, by a few tenths of an eV or, in the widest, by over 2 eV, so levels may lie further from one edge or both than is given, and one just inside the true gap may be missed. The edges' error also passes into the formation energies of charged states, and of those with a shallow or localised carrier."]}, "run_times": {"this_property": ["Our DFT code, r²SCAN single point (8 atoms, 98 k-points): 7 s on 4 vCPUs (Intel Xeon).", "Our DFT code, HSE06 single point with band energies (8 atoms, 54 k-points, bands at 2 k-points): 17 s on 16 vCPUs (AMD EPYC).", "Our DFT code, r²SCAN single point with band energies (8 atoms, 225 k-points, bands at 4 k-points): 11 s on 4 vCPUs (Intel Xeon).", "Our DFT code, r²SCAN DFPT Γ-point phonons, permittivity and Born charges with their ground state (8 atoms, 98 k-points, 128-point k-mesh for the field's response in a reduced basis, 576-point k-mesh for the sum of the electric susceptibility): 57 s on 16 vCPUs (AMD EPYC).", "pydefect, finite-size charge corrections, 19 runs: 2 to 3 s each on 4 vCPUs (AMD EPYC), summing to 44 s.", "Its runs, timed or not, include those on the perfect crystal, and any on an element, but not those behind its hull of competing phases."]}}